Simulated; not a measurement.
{"formula": "Y2Au5Zn5", "space_group": "Pmmm", "property": "orbital make-up of the electronic states", "method": {"name": "r²SCAN, with Löwdin's projections of the states", "program": "our DFT code", "known_error": "In our tests on 61 crystals, our DFT code and VASP agreed within 0.05 eV on a centre and 1 point on a share nine times in ten, but another choice of orbitals often changes a share by 10 to 60% of itself, and typically moves a centre by 0.1 eV, or by 0.3 for an early metal's d and 0.7 for a metal's p."}, "notes": ["Our DFT code projects the states on free atoms' orbitals, made orthogonal by Löwdin's method, and our own script averages over energy, so counts and shares are approximate.", "A shell's centre is the mean energy of the middle 80% of its filled states, over all its element's atoms, and its marks are the means around their 10% and 90% points. Its count includes its share of the bonds, so a formally empty shell has one too.", "In our tests against measurement (in arXiv:1505.05245 and arXiv:2007.11150), r²SCAN put the d states of Zn and Cd 1.6 to 3.2 eV too high.", "Energies are from the Fermi level, and states are counted down to −12 eV, or −17 for Y 4d and Zn 3d. A shell may have gaps between its marks, so its centre is a mean and needn't be a level. Weight in a distant band can pull a mark far out, and the centre too.", "Densities of states are of both spins, and are converged to about 5%, except beside narrow peaks and in dips. Those at the Fermi level are averaged over about 0.1 eV, so beside a steep edge they take in its tail.", "The d shell of Y is wide enough to take in part of the neighbours' states, so its weight in the filled states and at the Fermi level can be too high.", "These states are calculated without spin–orbit coupling, which would split Au 5d."], "caution": "Some of these results are doubtful; see the notes after them.", "structure": {"cell": {"a": 4.475, "b": 5.232, "c": 9.35}, "sites": [["Y", "1a", 0, 0, 0], ["Y", "1g", 0, 0.5, 0.5], ["Au", "1d", 0.5, 0, 0.5], ["Au", "2q", 0, 0, 0.32], ["Au", "2r", 0, 0.5, 0.1655], ["Zn", "1f", 0.5, 0.5, 0], ["Zn", "4v", 0.5, 0.2506, 0.2469]], "relaxed_in": "r²SCAN", "starting_structure": "a calculated one from the Alexandria database"}, "values": {"filled_shells": {"Y 4d": {"electrons_per_atom": 2.3, "centre_eV": -2.61, "lower_mark_eV": -6.9, "upper_mark_eV": -0.2}, "Au 5d": {"electrons_per_atom": 9.7, "centre_eV": -5.15, "lower_mark_eV": -6.8, "upper_mark_eV": -3.6}, "Zn 3d": {"electrons_per_atom": 10.0, "centre_eV": -7.67, "lower_mark_eV": -8.2, "upper_mark_eV": -6.8}}, "states_at_the_fermi_level_per_eV_per_atom": 0.44, "mean_states_per_eV_per_atom_in_ranges_from_the_fermi_level": {"−1.5 to 0 eV": 0.37, "−0.3 to 0 eV": 0.44, "0 to 0.3 eV": 0.42, "0 to 1.5 eV": 0.33}, "shares_at_the_fermi_level_percent": {"Y 4d": 42, "Au 5d": 7, "Zn 3d": 1, "the rest": 50}, "states_at_the_fermi_level_per_eV_per_atom_of_its_element": {"Y 4d": 1.09, "Au 5d": 0.077, "Zn 3d": 0.008}}, "ground_state": {"method": "r²SCAN", "program": "our DFT code", "energy_above_hull_meV_per_atom": 24, "magnetic_order": "none"}, "notes_on_the_results": {"notes": ["Within 1.5 eV of the Fermi level the density of states, per eV and atom and averaged over about 0.1 eV, is highest (0.45) at −0.15 eV. Within 1.5 eV of the Fermi level it is lowest (0.28) at +0.70 eV.", "The rest of the states lies in shells that aren't named, such as most elements' outer s, or in no orbital, as between the atoms. At the Fermi level it is so large that the named shells are a poor description. Most metals' empty p shells aren't projected on, so their neighbours' counts and shares take in part of that weight."]}, "run_times": {"this_property": ["Our DFT code, r²SCAN single point with density of states (12 atoms, 224 k-points, 1,365-point k-mesh for the density of states): 36 s on 16 vCPUs (AMD EPYC)."]}}